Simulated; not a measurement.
{"reaction": "[Ce(H₂O)₈]³⁺ + C₄H₄O₄²⁻ ⇌ [Ce(C₄H₄O₄)(H₂O)₈]⁺", "what": "Binding of C₄H₄O₄²⁻, to give Ce(III) with 1 × succinate, at a net charge of +1", "ligand": {"name": "succinate", "as_a_neutral_molecule": "C₄H₆O₄", "SMILES_without_its_movable_protons,_and_with_its_donors_numbered": "[O-:1]C(=[O:2])CCC([O-:3])=[O:4]"}, "about": "An equilibrium in water at 25 °C and infinite dilution, of the sort that decides what wet etches, cleans and polishes dissolve and keep in solution. A complex here has one central atom, and is given in its lowest form found, with whatever number of bound waters that has. Ions and ligands are crossed to fill series, so many of these species would really precipitate, polymerise or react further, or form too slowly to be seen, and none of that is considered.", "series": ["Binding of C₄H₄O₄²⁻, to give M(III) with 1 × succinate, at a net charge of +1", "Binding of L, with a charge of −2, to give Ce(III) with 1 × L, at a net charge of +1", "Binding of C₄H₄O₄²⁻, to give Ce(III) with n × succinate, at a net charge of +3 − 2n"], "method": {"solvent": "There are two models of the water, both inside a continuum. The fuller one gives each solute 12 explicit outer waters, beyond any that are bound to its centre. The other has no outer waters. The continuum has no hydrogen bonds, and hydrates small or highly charged ions too weakly, so without outer waters a reaction that neutralises charge is often too favourable by many powers of ten.", "structures": "The learned potential OrbMol-v2, with a cheap continuum and corrections from DFT, searched the number of bound waters, the donors, the protons' places, the shape and the conformation. The lowest forms were then relaxed in B3LYP-D4 by PySCF, in C-PCM water with SMD's radii, with def2-SVP on H to F, def2-TZVP on heavier atoms (less the main groups' f functions), and diffuse functions on N, chalcogens and halogens. They were ranked by their free energy in ωB97M-V, the main method, less 8 kJ/mol for each bound water, which is our estimate of its gain from outer waters. The lowest was given outer waters, as were any close second and any likely form with one or two more bound waters, which may last only among outer ones. The lowest of those was then taken, by that method and the potential's vibrations, or by DFT's own where those were in doubt. It's used in every method. The model with no outer waters uses the form from which that cluster was begun, which needn't be its own lowest. Except under its clusters, a species is described below as it is with no outer waters.", "outer_waters": "The learned potential searched about 250 arrangements of the outer waters on that form, and B3LYP-D4 relaxed the whole of the likeliest cluster in which the solute keeps its protons and ligands. Its vibrations are from one-sided differences of DFT's forces, less the potential's estimate of their anharmonic error. A solute X has the chemical potential of X(H₂O)₁₂, less that of (H₂O)₁₂ at a twelfth of the liquid's concentration. One minimum so stands for the liquid's many arrangements. Bound waters may come off as it relaxes, which leaves more than 12 outer ones, and those further ones are subtracted at water's own chemical potential. The solute's conformation isn't searched again among the waters, so it may keep an inner hydrogen bond that they would really open. A free ligand, or an ion with only water's ligands, usually has the mean of two or three independent searches. Any CCSD(T) value with outer waters is ωB97M-V's, plus what CCSD(T) changes in the reaction without them, in which each proton is for this counted as H₃O⁺ less H₂O. There is none if a species has another form among the waters.", "free_energies": "All methods share the terms for nuclear motion: a rigid rotor with B3LYP-D4's unscaled harmonic vibrations, from differences of its forces, with Grimme's free-rotor entropy for modes under about 100 cm⁻¹. Small imaginary wavenumbers, which waters' nearly free turns often give, count as real. The terms include the spin's multiplicity and the symmetry number, which for a complex and its clusters is that of its donors on the nearest ideal polyhedron, halved if it's chiral and its ligand isn't. A linear complex has the whole molecule's, if that is larger. Other forms, conformers and orbital degeneracy aren't counted. Solutes are at 1 mol/L, and water is the pure liquid.", "stand_ins": "So it searched again, with a closed-shell element standing in for the centre, for the forms and outer waters of [Ce(H₂O)₈]³⁺, and for the forms and outer waters of [Ce(C₄H₄O₄)(H₂O)₈]⁺. DFT relaxed both results with the real element, and the second was taken if it was clearly lower or a new form.", "energies": "Final energies are single points by PySCF, in the def2-TZVPD basis with density fitting, in SMD's continuum of water at 25 °C, with SMD18's radii for Br and I and at least 2 Å for each metal. Elements past Kr have def2's scalar-relativistic core potentials, and there is no other relativity, no spin–orbit coupling and no counterpoise correction. The second continuum is C-PCM, with 1.2 times the van der Waals radii (1.32 Å for H, and at least 2.4 Å for metals) and no surface tensions. The values in a vacuum are on the same structures. There most ions with two or more negative charges don't bind their last electrons, which only the basis holds in. Ce has def2-TZVP, with no diffuse functions. Open shells are unrestricted. Several fillings of the centre's open shell were tried where its levels lie close. ", "water": "With outer waters, a water molecule's chemical potential is the step from (H₂O)₁₂ to (H₂O)₁₃, by the means of about 16 searches of each. Without them, it's that of one molecule in the continuum, at 55.34 mol/L.", "properties": "Charges, spins and Wiberg's bond orders are of ωB97M-V's orbitals in SMD, in intrinsic atomic orbitals that are built on the free atoms' Hartree–Fock orbitals. The frontier levels are that calculation's too, where the lowest empty one is often a diffuse state, and the dipole is about the centre of mass.", "tests": "Of 464 species that were searched again with twice the starts, 13 came out over 14 kJ/mol lower with outer waters, which is 2.5 powers of ten in a constant, and 13 as much higher. The largest fall was 25 kJ/mol. Of 925 searches of outer waters on ions that had several, 1 ended over 25 kJ/mol above their middle one, or the lower of two. Such a stray is left out, but wouldn't be noticed in a complex with a ligand, which nearly always has only one. In 189 reactions with no outer waters, ωB97M-V/def2-QZVPPD was 2.9 kJ/mol from the main method on average (4.2% of their free energies' mean size). In 189 reactions with no outer waters, ωB97M-V by Psi4 was 0.9 kJ/mol from the main method on average (1.3% of their free energies' mean size).", "runs": "The runs below include those on rival forms, whose warnings needn't apply to the forms that are used."}, "results": [{"model": "with 12 outer waters", "equation": "[Ce(H₂O)₈]³⁺ + C₄H₄O₄²⁻ ⇌ [Ce(C₄H₄O₄)(H₂O)₈]⁺", "known_error": "Against 553 binding constants that were measured, or follow from measured constants, ωB97M-V's values with 12 outer waters were 2.5 powers of ten off on average (50% of their mean size), with a mean error of +1.8. The other methods' average misses were: PBE0-D3(BJ) 3.3, r²SCAN-D4 2.9, CCSD(T) 2.5 (on 131). Between like-charged cases that differ only in the ion or the ligand, the 2741 changes were off by 67% of their measured mean size, and 92% of the 1754 of a power of ten or more had the right sign. Within one oxidation state, the 2708 changes were off by 67% of their measured mean size, and 92% of the 1736 of a power of ten or more had the right sign. The check of ωB97M-V, whose marks were 2 powers of ten, 50% and 85%, was missed. For the 172 with a ligand that we class, like this one, as binding by two donors, the mean error was +2.3, with a standard deviation of 1.8. For the 22 with this case's charges, the mean error was +1.6, with a standard deviation of 1.7. For the 12 with this ion, the mean error was +1.8, with a standard deviation of 2.0. For the 3 with this ligand, the mean error was +3.5.", "scatter": "Independent searches of one solute's outer waters scatter by about 6 kJ/mol, which here is a standard deviation of about 1.4 in the value.", "log₁₀ K of binding": {"ωB97M-V": 5.8, "PBE0-D3(BJ)": 5.2, "r²SCAN-D4": 5.7}, "agreement": "The 3 methods agree in sign, and span 0.6, or 10% of ωB97M-V's value. They share the structures and the model of the water, whose errors aren't in that spread."}, {"model": "with no outer waters", "equation": "[Ce(H₂O)₈]³⁺ + C₄H₄O₄²⁻ ⇌ [Ce(C₄H₄O₄)(H₂O)₈]⁺", "known_error": "Against 553 binding constants that were measured, or follow from measured constants, ωB97M-V's values with no outer waters were 9.3 powers of ten off on average (185% of their mean size), with a mean error of +9.3. The other methods' average misses were: PBE0-D3(BJ) 10.0, r²SCAN-D4 10.1, LC-ωPBE-D3(BJ) 10.4, CCSD(T) 9.1 (on 188). Between like-charged cases that differ only in the ion or the ligand, the 2741 changes were off by 121% of their measured mean size, and 93% of the 1754 of a power of ten or more had the right sign. Within one oxidation state, the 2708 changes were off by 120% of their measured mean size, and 93% of the 1736 of a power of ten or more had the right sign. The check of ωB97M-V, whose marks were 2 powers of ten, 50% and 85%, was missed. For the 172 with a ligand that we class, like this one, as binding by two donors, the mean error was +9.8, with a standard deviation of 4.6. For the 22 with this case's charges, the mean error was +14.4, with a standard deviation of 6.3. For the 12 with this ion, the mean error was +8.8, with a standard deviation of 4.4. For the 3 with this ligand, the mean error was +10.1.", "log₁₀ K of binding": {"ωB97M-V": 14.3, "PBE0-D3(BJ)": 14.0, "r²SCAN-D4": 16.4, "LC-ωPBE-D3(BJ)": 12.5}, "agreement": "The 4 methods agree in sign, and span 3.9, or 27% of ωB97M-V's value. They share the structures and the model of the water, whose errors aren't in that spread.", "in_another_continuum": {"ωB97M-V in C-PCM": 28.2}}], "free_energy's_parts_kJ_per_mol": {"ωB97M-V energy in a vacuum": -2424.6, "ωB97M-V SMD solvation": 2263.5, "B3LYP-D4 nuclear motion, with spin and symmetry": 79.8, "total with no outer waters": -81.4, "ωB97M-V change to the model with outer waters": 48.5, "total with 12 outer waters": -32.8}, "species": [{"species": "[Ce(H₂O)₈]³⁺", "spin": "doublet", "spins_tried": ["doublet"], "ωB97M-V_⟨S²⟩": 0.75, "coordination_number": 8, "shape": "square antiprismatic", "bonds_to_the_centre": [{"donor": "H₂O", "B3LYP-D4_lengths_Å": [2.553, 2.557, 2.558, 2.562, 2.57, 2.571, 2.587, 2.587], "ωB97M-V_bond_orders": [0.32, 0.32, 0.32, 0.32, 0.31, 0.31, 0.3, 0.3]}], "ωB97M-V_charges_e": {"Ce": 1.59, "H₂O, on average": 0.18}, "ωB97M-V_spin_on_the_centre": 1.0, "most_positive_proton": {"on": "O", "ωB97M-V_charge_e": 0.432, "B3LYP-D4_bond_length_Å": 0.971}, "ωB97M-V_levels_eV": {"highest filled": -9.406, "lowest empty": 0.148}, "ωB97M-V_dipole_D": 0.64, "ωB97M-V_SMD_solvation_energy_kJ_per_mol": -1853.2, "B3LYP-D4_zero_point_energy_kJ_per_mol": 493.0, "symmetry_number": 8, "searched": {"relaxations by the learned potential": 528, "constitutions ranked by DFT": 22, "forms that DFT began to relax": 13}, "other_forms": [{"form": "[Ce(H₂O)₉]³⁺", "spin": "doublet", "shape": "tricapped trigonal prismatic", "donors": {"H₂O": 9}, "free_energy_above_it_with_no_outer_waters_kJ_per_mol": {"ωB97M-V": -2.5, "PBE0-D3(BJ)": 3.0, "r²SCAN-D4": -5.6, "LC-ωPBE-D3(BJ)": 4.5}}, {"form": "[Ce(H₂O)₇]³⁺", "spin": "doublet", "shape": "capped octahedral", "donors": {"H₂O": 7}, "free_energy_above_it_with_no_outer_waters_kJ_per_mol": {"ωB97M-V": 10.2, "PBE0-D3(BJ)": 6.1, "r²SCAN-D4": 14.4, "LC-ωPBE-D3(BJ)": 4.2}}], "forms_compared_with_outer_waters": {"about": "Each is from its own search, and as DFT left it. ", "forms": [{"form": "[Ce(H₂O)₈]³⁺", "spin": "doublet", "shape": "square antiprismatic", "donors": {"H₂O": 8}}, {"form": "[Ce(H₂O)₉]³⁺", "spin": "doublet", "shape": "capped square antiprismatic", "donors": {"H₂O": 9}}]}, "its_clusters_with_outer_waters": [{"hydrogen_bonds_given_to_the_outer_waters": 15, "hydrogen_bonds_taken_from_them": 6, "ωB97M-V_charge_on_them_e": 0.63, "B3LYP-D4_bonds_to_the_centre_Å": {"H₂O": [2.527, 2.54, 2.597, 2.598, 2.6, 2.601, 2.615, 2.618]}, "ωB97M-V_chemical_potential_less_that_with_no_outer_waters_kJ_per_mol": -4.1}, {"hydrogen_bonds_given_to_the_outer_waters": 15, "hydrogen_bonds_taken_from_them": 2, "ωB97M-V_charge_on_them_e": 0.85, "B3LYP-D4_bonds_to_the_centre_Å": {"H₂O": [2.527, 2.531, 2.538, 2.554, 2.568, 2.568, 2.625, 2.665]}, "ωB97M-V_chemical_potential_less_that_with_no_outer_waters_kJ_per_mol": -20.2}]}, {"species": "C₄H₄O₄²⁻", "spin": "singlet", "ωB97M-V_most_negative_donor's_charge_e": -0.8, "ωB97M-V_levels_eV": {"highest filled": -9.354, "lowest empty": 1.169}, "ωB97M-V_dipole_D": 8.32, "ωB97M-V_SMD_solvation_energy_kJ_per_mol": -891.3, "B3LYP-D4_zero_point_energy_kJ_per_mol": 209.6, "symmetry_number": 2, "searched": {"relaxations by the learned potential": 176, "constitutions ranked by DFT": 1, "forms that DFT began to relax": 3}, "its_clusters_with_outer_waters": [{"hydrogen_bonds_given_to_the_outer_waters": 0, "hydrogen_bonds_taken_from_them": 10, "ωB97M-V_charge_on_them_e": -0.64, "ωB97M-V_chemical_potential_less_that_with_no_outer_waters_kJ_per_mol": -41.9}, {"hydrogen_bonds_given_to_the_outer_waters": 0, "hydrogen_bonds_taken_from_them": 11, "ωB97M-V_charge_on_them_e": -0.68, "ωB97M-V_chemical_potential_less_that_with_no_outer_waters_kJ_per_mol": -43.7}, {"hydrogen_bonds_given_to_the_outer_waters": 0, "hydrogen_bonds_taken_from_them": 8, "ωB97M-V_charge_on_them_e": -0.6, "ωB97M-V_chemical_potential_less_that_with_no_outer_waters_kJ_per_mol": -40.7}]}, {"species": "[Ce(C₄H₄O₄)(H₂O)₈]⁺", "spin": "doublet", "spins_tried": ["doublet"], "ωB97M-V_⟨S²⟩": 0.75, "coordination_number": 9, "shape": "capped square antiprismatic", "bonds_to_the_centre": [{"donor": "carboxyl O of C₄H₄O₄", "B3LYP-D4_lengths_Å": [2.431], "ωB97M-V_bond_orders": [0.44]}, {"donor": "H₂O", "B3LYP-D4_lengths_Å": [2.602, 2.615, 2.617, 2.622, 2.623, 2.638, 2.64, 2.654], "ωB97M-V_bond_orders": [0.3, 0.29, 0.29, 0.28, 0.28, 0.27, 0.27, 0.27]}], "ωB97M-V_charges_e": {"Ce": 1.45, "C₄H₄O₄": -1.4, "H₂O, on average": 0.12}, "ωB97M-V_spin_on_the_centre": 1.01, "most_positive_proton": {"on": "O", "ωB97M-V_charge_e": 0.427, "B3LYP-D4_bond_length_Å": 0.97}, "ωB97M-V_levels_eV": {"highest filled": -8.936, "lowest empty": 0.343}, "ωB97M-V_dipole_D": 19.17, "ωB97M-V_SMD_solvation_energy_kJ_per_mol": -481.0, "B3LYP-D4_zero_point_energy_kJ_per_mol": 724.1, "symmetry_number": 1, "searched": {"relaxations by the learned potential": 760, "constitutions ranked by DFT": 96, "forms that DFT began to relax": 22}, "other_forms": [{"form": "[Ce(C₄H₄O₄)(H₂O)₆]⁺", "spin": "doublet", "shape": "dodecahedral", "donors": {"carboxyl O of C₄H₄O₄": 2, "H₂O": 6}, "free_energy_above_it_with_no_outer_waters_kJ_per_mol": {"ωB97M-V": -1.0, "PBE0-D3(BJ)": -3.8, "r²SCAN-D4": 5.7, "LC-ωPBE-D3(BJ)": -9.0}}, {"form": "[Ce(C₄H₄O₄)(H₂O)₇]⁺", "spin": "doublet", "shape": "dodecahedral", "donors": {"carboxyl O of C₄H₄O₄": 1, "H₂O": 7}, "free_energy_above_it_with_no_outer_waters_kJ_per_mol": {"ωB97M-V": 10.3, "PBE0-D3(BJ)": 2.5, "r²SCAN-D4": 13.5, "LC-ωPBE-D3(BJ)": 1.8}}], "B3LYP-D4_harmonic_wavenumbers_cm⁻¹": "15i 22 51 54 61 69 73 83 90 93 95 102 104 112 118 123 128 134 144 151 157 168 185 188 192 202 207 214 218 232 234 240 245 250 256 268 287 312 319 333 342 365 386 390 393 404 416 418 440 482 510 519 552 562 576 621 666 717 781 809 856 865 901 917 981 1006 1055 1177 1219 1309 1340 1390 1414 1445 1448 1532 1555 1556 1558 1571 1572 1590 1593 1596 1650 3047 3055 3106 3122 3184 3237 3330 3391 3752 3756 3757 3761 3803 3810 3813 3817 3833 3835 3836 3842", "B3LYP-D4_atoms_Å": "Ce 0.000 0.000 0.000; O -3.085 0.858 2.660; C -2.827 1.924 2.035; O -1.766 2.600 2.223; C -3.831 2.421 0.999; C -4.434 1.292 0.161; C -3.393 0.412 -0.518; O -2.200 0.855 -0.580; O -3.737 -0.706 -0.981; H -4.640 2.936 1.546; H -3.345 3.173 0.362; H -5.077 1.713 -0.631; H -5.081 0.641 0.767; O 2.470 0.846 0.247; O 0.002 2.650 0.133; O 1.703 -1.378 -1.473; O 1.157 -1.961 1.332; O -1.621 -1.202 1.663; O -1.303 -1.804 -1.348; O 0.298 0.894 2.442; O 0.220 0.935 -2.440; H 1.079 1.337 -2.645; H 3.146 0.171 0.079; H -2.172 -0.502 2.097; H 0.579 -2.182 2.081; H 1.320 -1.640 -2.325; H -0.465 1.521 2.564; H -2.259 -1.525 -1.274; H -0.702 2.824 0.806; H -2.252 -1.755 1.176; H -1.257 -2.710 -1.008; H -0.339 3.020 -0.695; H 2.693 1.225 1.112; H 0.177 0.201 3.108; H 2.021 -1.758 1.724; H 1.908 -2.213 -1.022; H -0.435 1.624 -2.634", "its_clusters_with_outer_waters": [{"hydrogen_bonds_given_to_the_outer_waters": 12, "hydrogen_bonds_taken_from_them": 8, "ωB97M-V_charge_on_them_e": 0.19, "B3LYP-D4_bonds_to_the_centre_Å": {"carboxyl O of C₄H₄O₄": [2.455], "H₂O": [2.585, 2.602, 2.614, 2.639, 2.64, 2.647, 2.675, 2.784]}, "ωB97M-V_chemical_potential_less_that_with_no_outer_waters_kJ_per_mol": -5.7}], "the_first_cluster's_B3LYP-D4_atoms_Å": "Ce 0.000 0.000 0.000; O -3.346 1.629 2.152; C -2.875 2.553 1.422; O -1.772 3.122 1.677; C -3.659 2.987 0.190; C -4.263 1.824 -0.598; C -3.257 0.763 -1.020; O -2.024 1.039 -0.923; O -3.687 -0.348 -1.444; H -4.474 3.643 0.539; H -3.004 3.599 -0.446; H -4.738 2.205 -1.518; H -5.062 1.322 -0.035; O 2.519 0.734 0.281; O 0.155 2.774 -0.187; O 1.632 -1.771 -1.082; O 0.927 -1.680 1.824; O -2.026 -0.692 1.603; O -1.395 -1.783 -1.247; O 0.133 1.255 2.289; O 0.683 0.703 -2.411; H 1.660 0.840 -2.471; H 2.931 0.698 -0.615; H -2.479 0.153 1.846; H 0.447 -1.573 2.678; H 1.305 -1.920 -1.993; H -0.574 1.946 2.270; H -2.300 -1.396 -1.369; H -0.588 3.052 0.401; H -2.752 -1.251 1.258; H -1.498 -2.706 -0.888; H -0.111 3.027 -1.097; H 2.630 1.674 0.552; H -0.081 0.675 3.040; H 1.880 -1.488 2.017; H 1.556 -2.643 -0.637; H 0.269 1.550 -2.687; O 3.531 -0.967 2.131; H 4.145 -1.601 1.731; H 3.328 -0.312 1.418; O -0.700 -1.058 3.920; H -1.008 -1.623 4.643; H -1.399 -1.075 3.223; O 1.105 -4.015 0.507; H 1.734 -4.651 0.879; H 1.026 -3.279 1.166; O -5.604 0.148 2.242; H -5.706 -0.059 3.183; H -4.822 0.759 2.193; O -3.283 -4.081 1.802; H -3.748 -3.282 1.454; H -2.825 -3.774 2.599; O -4.504 -1.874 0.738; H -4.965 -1.204 1.301; H -4.337 -1.416 -0.114; O 3.382 1.037 -2.297; H 3.651 1.993 -2.265; H 4.041 0.572 -2.832; O 3.829 3.681 -1.935; H 3.465 3.724 -1.018; H 4.752 3.966 -1.857; O -1.512 -4.307 -0.312; H -2.096 -4.289 0.483; H -0.592 -4.346 0.035; O 0.150 -1.782 -3.549; H 0.343 -0.828 -3.429; H -0.536 -1.925 -2.858; O 2.614 3.481 0.522; H 1.648 3.384 0.304; H 2.669 4.073 1.287; O -0.523 3.158 -2.858; H -0.135 3.835 -3.433; H -1.471 3.153 -3.063"}], "run_times": ["a search by a learned potential (OrbMol-v2, with a cheap continuum), with single points by B3LYP-D4 in C-PCM water in PySCF, 3 runs (3 to 31 atoms): 18 to 640 s each on 8 vCPUs (AMD EPYC).", "relaxation of the likeliest forms by B3LYP-D4 in C-PCM water, in PySCF, 7 runs (28 to 37 atoms): 551 to 6,353 s each on 16 vCPUs (AMD EPYC, Intel Xeon).", "a search by a learned potential (OrbMol-v2, with a cheap continuum), with single points and forces by B3LYP-D4 in C-PCM water in PySCF (31 atoms): 680 s on 8 vCPUs (AMD EPYC).", "a search by a learned potential (OrbMol-v2, with a cheap continuum and a closed-shell stand-in for the centre), with single points by B3LYP-D4 in C-PCM water in PySCF (28 atoms): 506 s on 8 vCPUs (AMD EPYC).", "a search by a learned potential (OrbMol-v2, with a cheap continuum and a closed-shell stand-in for the centre), with single points and forces by B3LYP-D4 in C-PCM water in PySCF (28 atoms): 740 s on 8 vCPUs (AMD EPYC).", "relaxation of the likeliest forms by B3LYP-D4 in C-PCM water, in PySCF (19 atoms): 372 s on 8 vCPUs (AMD EPYC).", "relaxation of the likeliest forms by B3LYP-D4 in C-PCM water, in PySCF, 2 runs (3 to 12 atoms): 17 to 123 s each on 4 vCPUs (AMD EPYC).", "vibrations by B3LYP-D4 in C-PCM water, in PySCF, 2 runs (3 to 12 atoms): 5 to 228 s each on 4 vCPUs (AMD EPYC, Intel Xeon).", "def2-TZVPD single points in PySCF, in four functionals in SMD water, and in ωB97M-V also in C-PCM and a vacuum, 6 runs (3 to 25 atoms): 11 to 1,155 s each on 4 vCPUs (AMD EPYC, Intel Xeon).", "def2-TZVPD single points in PySCF, in four functionals in SMD water, and in ωB97M-V also in C-PCM and a vacuum, 13 runs (25 to 34 atoms): 748 to 2,898 s each on 8 vCPUs (AMD EPYC, Intel Xeon).", "vibrations by B3LYP-D4 in C-PCM water, in PySCF, 8 runs (28 to 37 atoms): 1,004 to 1,963 s each on 32 vCPUs (AMD EPYC, Intel Xeon).", "vibrations by B3LYP-D4 in C-PCM water, in PySCF, 2 runs (22 to 25 atoms): 736 to 1,107 s each on 16 vCPUs (AMD EPYC).", "a search of outer waters by a learned potential (OrbMol-v2, with a cheap continuum), 8 runs (48 to 73 atoms): 767 to 1,706 s each on 32 vCPUs (AMD EPYC, Intel Xeon).", "relaxation with outer waters by B3LYP-D4 in C-PCM water, in PySCF, 10 runs (61 to 73 atoms): 1,302 to 5,515 s each on 32 vCPUs (AMD EPYC, Intel Xeon).", "a search of outer waters by a learned potential (OrbMol-v2, with a cheap continuum), with a closed-shell stand-in for the centre, 5 runs (61 to 73 atoms): 1,680 to 2,475 s each on 32 vCPUs (AMD EPYC, Intel Xeon).", "def2-TZVPD single points in PySCF, in three functionals in SMD water, 4 runs (61 to 64 atoms): 1,321 to 1,954 s each on 32 vCPUs (AMD EPYC, Intel Xeon).", "vibrations with outer waters by B3LYP-D4 in C-PCM water, in PySCF, 26 runs (48 to 73 atoms): 997 to 7,548 s each on 32 vCPUs (AMD EPYC, Intel Xeon).", "relaxation with outer waters by B3LYP-D4 in C-PCM water, in PySCF, 3 runs (48 atoms): 510 to 1,517 s each on 16 vCPUs (AMD EPYC, Intel Xeon).", "def2-TZVPD single points in PySCF, in three functionals in SMD water, 3 runs (48 atoms): 752 to 828 s each on 16 vCPUs (AMD EPYC).", "a search by a learned potential (OrbMol-v2, with a cheap continuum), with single points by B3LYP-D4 in C-PCM water in PySCF (37 atoms): 1,468 s on 16 vCPUs (AMD EPYC).", "a search by a learned potential (OrbMol-v2, with a cheap continuum), with single points and forces by B3LYP-D4 in C-PCM water in PySCF (37 atoms): 3,888 s on 16 vCPUs (Intel Xeon).", "a search by a learned potential (OrbMol-v2, with a cheap continuum and a closed-shell stand-in for the centre), with single points by B3LYP-D4 in C-PCM water in PySCF (37 atoms): 2,617 s on 16 vCPUs (AMD EPYC).", "a search by a learned potential (OrbMol-v2, with a cheap continuum and a closed-shell stand-in for the centre), with single points and forces by B3LYP-D4 in C-PCM water in PySCF (37 atoms): 4,203 s on 16 vCPUs (AMD EPYC).", "def2-TZVPD single points in PySCF, in four functionals in SMD water, and in ωB97M-V also in C-PCM and a vacuum, 2 runs (37 atoms): 1,430 to 1,513 s each on 16 vCPUs (AMD EPYC).", "def2-TZVPD single points in PySCF, in three functionals in SMD water (73 atoms): 3,719 s on 60 vCPUs (Intel Xeon)."]}